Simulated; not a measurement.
{"formula": "La4SnAsS2", "space_group": "P2/m", "property": "Bader charges", "method": {"name": "r²SCAN+rVV10, with Bader's analysis of the density", "program": "our DFT code", "known_error": "In our tests on over 100 crystals, our DFT code's and VASP's mean charges of an element differed by 0.01 e in the median, and by about 0.3 e at most, in perchlorates, where our DFT code's match a calculation with all the electrons."}, "notes": ["Sites are numbered by element in the order of the structure's list, and are given only where an element's atoms differ by 0.05 e or more.", "A Bader charge is not an oxidation state: in a salt it's usually smaller, and in an alloy it also counts how the atoms share the space.", "Our own script averages the atoms' charges, and gives any maximum of the density on a bond between two like atoms of a non-metal or metalloid to those atoms.", "Electrons between the atoms, as in an electride, count as an atom's unless the density has a maximum there.", "The values leave out spin–orbit coupling."], "values": {"mean_charges_e": {"La": 1.6, "Sn": -1.7, "As": -1.74, "S": -1.47}, "charges_of_unlike_sites_e": {"La1": 1.63, "La2": 1.56}, "mean_basin_volumes_Å3": {"La": 23.5, "Sn": 40.7, "As": 35.5, "S": 30.4}}, "structure": {"cell": {"a": 7.461, "b": 4.356, "c": 7.559, "beta": 109.79}, "sites": [["La", "2m", 0.2547, 0, 0.7456], ["La", "2n", 0.2612, 0.5, 0.2602], ["Sn", "1a", 0, 0, 0], ["As", "1f", 0, 0.5, 0.5], ["S", "1e", 0.5, 0.5, 0], ["S", "1g", 0.5, 0, 0.5]], "relaxed_in": "r²SCAN+rVV10", "starting_structure": "a calculated one from the Alexandria database"}, "ground_state": {"method": "r²SCAN+rVV10", "program": "our DFT code", "energy_above_hull_meV_per_atom": 55, "magnetic_order": "none"}, "run_times": {"this_property": ["Our DFT code, r²SCAN+rVV10 single point with Bader charges (8 atoms, 384 k-points): 14 s on 16 vCPUs (AMD EPYC)."]}}